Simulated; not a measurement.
{"material": "amorphous Be₀.₉Ca₀.₁O₁ on 4H-SiC", "family": "amorphous insulators on GaN and silicon carbide", "design": {"channel": "4H-SiC", "host": "Be", "guest": "Ca", "share": 0.1, "nitrogen": 0}, "what": "one cell of amorphous Be₀.₉Ca₀.₁O₁", "formula": "Be66Ca7O73", "method": "Quenched from the melt with the learned potential PET-MAD, which also gave the vibrations, and relaxed with its cell in r²SCAN (our DFT code). The gap with vibrations is from one snapshot, so its difference from the gap at rest is noisy. A gap is at Γ. It passes over one filled level for every 20 anions, and up to as many empty ones that are spread over fewer than ten atoms. The optical permittivity is from r²SCAN in VASP.", "check_against_measurements": {"summary": "Barriers for holes were compared with 18 photoemission values from three groups, mostly of simple oxides on GaN. A change of insulator within one group's values was 0.63 eV off, against 1.03 eV for predicting no change, but among the metal oxides alone it was hardly better than predicting no change. Barriers for electrons failed the same check (1.6 eV off, no better than no change), and oxynitrides, the interface's own dipole and the other properties are unchecked.", "properties": {"barrier for holes": {"bar": "missed, with an error in a change of 0.63 eV, where 0.5 was allowed and predicting no change gives 1.03", "least_change_taken_as_resolved": "0.65 eV"}}, "failed": {"barrier for electrons": "an error in a change of 1.63 eV, against a bar of 0.50 and 1.60 for predicting no change"}}, "known_limit": "Against 12 measured cases on GaN and SiC, ten of this method's conduction edges were within about 0.8 eV, as often high as low. MgO's was about 3 eV too low, and that of an oxide of Al and Ti 1.5 eV too high. So a change in the barrier for electrons between insulators was no better than predicting none.", "caveats": ["By our own rule, a cell is partly crystallised if its cations' strongest Bragg peak is over half a perfect crystal's. Glassy ones have 0.15 to 0.4 of it, and some lie between.", "The hybrid's gaps of these glasses can miss those of real films by about 2 eV either way. Silica's is 9.9 eV against a measured 8.9 (Afanas'ev and Stesmans, 2000), and MgO's barriers on GaN are 2.3 eV for holes and 0.1 for electrons, against a measured 1.2 and 2.8 (Supardan and colleagues, 2019)."], "quench_ps": 14.7, "partly_crystallised": false, "density_g_cm3": 2.408, "optical_permittivity_zz": 2.674, "gap_ev": {"r2scan": 4.753, "hse06": 5.88, "dielectric_dependent_pbe0": 7.825, "dielectric_dependent_pbe0_with_vibrations": 7.541}, "cations": {"Be": {"anions_around": 3.379, "median_bond_angstrom": 1.582}, "Ca": {"anions_around": 6.0, "median_bond_angstrom": 2.395}}, "largest_force_left_ev_angstrom": 0.073, "structure_from_learned_potential": {"lattice_angstrom": [[11.196, 0.0, 0.0], [0.0, 11.196, 0.0], [0.0, 0.0, 11.196]], "sites_fractional": [["O", 0.9613, 0.1448, 0.4135], ["O", 0.8019, 0.1855, 0.7841], ["Be", 0.3737, 0.757, 0.0117], ["O", 0.1466, 0.1907, 0.5856], ["O", 0.9111, 0.3853, 0.3775], ["O", 0.5432, 0.1111, 0.0765], ["Be", 0.6811, 0.2251, 0.5416], ["Be", 0.8974, 0.1217, 0.5494], ["Be", 0.4344, 0.7797, 0.77], ["Be", 0.5991, 0.6763, 0.0213], ["Be", 0.9287, 0.4965, 0.664], ["O", 0.1352, 0.968, 0.3027], ["O", 0.1077, 0.4327, 0.8702], ["O", 0.3973, 0.4857, 0.2307], ["Be", 0.3208, 0.4184, 0.3301], ["Be", 0.2654, 0.9806, 0.2067], ["O", 0.2541, 0.5942, 0.798], ["O", 0.3704, 0.0705, 0.4824], ["Be", 0.9752, 0.682, 0.7497], ["Be", 0.9852, 0.6389, 0.2396], ["O", 0.3211, 0.6803, 0.1186], ["O", 0.8705, 0.6202, 0.8248], ["O", 0.4757, 0.6475, 0.7909], ["Be", 0.9192, 0.176, 0.8885], ["Be", 0.9869, 0.9625, 0.9749], ["Ca", 0.8332, 0.8078, 0.3851], ["Ca", 0.221, 0.2002, 0.405], ["O", 0.2204, 0.2591, 0.9904], ["O", 0.9187, 0.7923, 0.6664], ["Be", 0.6162, 0.6413, 0.7685], ["Be", 0.9045, 0.4135, 0.242], ["O", 0.6676, 0.7291, 0.6713], ["Be", 0.3714, 0.3447, 0.7551], ["O", 0.5172, 0.0733, 0.3004], ["O", 0.0756, 0.7275, 0.8453], ["O", 0.3654, 0.3734, 0.4535], ["Be", 0.2312, 0.8855, 0.3749], ["Ca", 0.0017, 0.5694, 0.9832], ["O", 0.6693, 0.9415, 0.9853], ["Be", 0.7759, 0.8233, 0.665], ["O", 0.5055, 0.7758, 0.0355], ["Be", 0.9956, 0.9112, 0.6122], ["Ca", 0.6919, 0.9952, 0.1881], ["O", 0.8939, 0.4034, 0.7645], ["Be", 0.5831, 0.198, 0.3364], ["Be", 0.3212, 0.4586, 0.5601], ["O", 0.7277, 0.1797, 0.2963], ["O", 0.9295, 0.2885, 0.9698], ["Ca", 0.38, 0.0328, 0.7606], ["O", 0.5123, 0.7282, 0.4776], ["O", 0.6067, 0.3197, 0.8518], ["Be", 0.8482, 0.0484, 0.7612], ["Be", 0.3715, 0.7308, 0.5388], ["Be", 0.0032, 0.3404, 0.8517], ["O", 0.3166, 0.108, 0.1717], ["Be", 0.503, 0.4078, 0.1807], ["O", 0.7066, 0.3261, 0.6285], ["O", 0.193, 0.3805, 0.2989], ["Be", 0.8275, 0.1075, 0.3601], ["Be", 0.4987, 0.3645, 0.5178], ["O", 0.5667, 0.3129, 0.2529], ["O", 0.362, 0.5883, 0.5386], ["O", 0.7811, 0.4721, 0.9679], ["O", 0.098, 0.946, 0.9029], ["O", 0.3938, 0.4247, 0.8718], ["Be", 0.6004, 0.3819, 0.7258], ["O", 0.558, 0.2275, 0.4781], ["Be", 0.2165, 0.2727, 0.6634], ["Be", 0.701, 0.2939, 0.2284], ["O", 0.2823, 0.0583, 0.9361], ["Be", 0.3141, 0.5424, 0.1348], ["Be", 0.7865, 0.9346, 0.9079], ["Be", 0.0852, 0.8857, 0.1874], ["Be", 0.2235, 0.9305, 0.9626], ["Ca", 0.0643, 0.7034, 0.5144], ["O", 0.129, 0.884, 0.6721], ["O", 0.672, 0.5098, 0.7398], ["Be", 0.5856, 0.8385, 0.9295], ["O", 0.838, 0.5168, 0.5612], ["O", 0.5186, 0.8832, 0.8141], ["Ca", 0.4922, 0.7358, 0.2601], ["Be", 0.2117, 0.7078, 0.8488], ["Be", 0.7984, 0.714, 0.8891], ["O", 0.0518, 0.2048, 0.8088], ["Be", 0.5148, 0.3828, 0.9301], ["Be", 0.832, 0.2959, 0.6931], ["Be", 0.2411, 0.8511, 0.608], ["O", 0.5634, 0.0337, 0.6186], ["Be", 0.2809, 0.1483, 0.0415], ["O", 0.9274, 0.2561, 0.5939], ["Be", 0.5863, 0.0534, 0.9668], ["O", 0.5528, 0.4277, 0.0534], ["Be", 0.9932, 0.9943, 0.3724], ["Be", 0.0371, 0.1696, 0.6691], ["Be", 0.6171, 0.777, 0.5558], ["Be", 0.6086, 0.9807, 0.7546], ["Be", 0.1318, 0.4401, 0.1939], ["O", 0.9394, 0.6254, 0.3746], ["O", 0.2054, 0.4811, 0.08], ["O", 0.2974, 0.804, 0.906], ["Be", 0.4889, 0.1149, 0.5327], ["O", 0.2448, 0.7977, 0.4782], ["Be", 0.4164, 0.0106, 0.3691], ["O", 0.2372, 0.4106, 0.6604], ["O", 0.0975, 0.7347, 0.2166], ["O", 0.2963, 0.2223, 0.7653], ["O", 0.8885, 0.039, 0.9109], ["O", 0.3502, 0.9078, 0.3021], ["O", 0.9486, 0.0441, 0.6566], ["Be", 0.7931, 0.4961, 0.8267], ["Be", 0.4579, 0.1066, 0.1762], ["Be", 0.9464, 0.279, 0.4569], ["O", 0.7929, 0.3737, 0.1638], ["Be", 0.9042, 0.8109, 0.0786], ["Be", 0.2013, 0.1862, 0.8698], ["Be", 0.6815, 0.4841, 0.0652], ["O", 0.045, 0.5706, 0.6725], ["Be", 0.6816, 0.0024, 0.5522], ["Be", 0.2038, 0.393, 0.969], ["O", 0.7599, 0.1105, 0.5144], ["O", 0.8786, 0.6994, 0.155], ["O", 0.3619, 0.817, 0.6574], ["Be", 0.8362, 0.3631, 0.0278], ["O", 0.7507, 0.9418, 0.7576], ["Be", 0.7412, 0.7008, 0.1796], ["O", 0.4729, 0.3627, 0.6603], ["O", 0.587, 0.4863, 0.5045], ["O", 0.6807, 0.7987, 0.2501], ["O", 0.0017, 0.4947, 0.1846], ["O", 0.6557, 0.6088, 0.1255], ["O", 0.9967, 0.8965, 0.4729], ["Be", 0.1582, 0.5034, 0.7473], ["O", 0.9794, 0.9191, 0.1067], ["Be", 0.3817, 0.5533, 0.8157], ["O", 0.5828, 0.0946, 0.8364], ["Be", 0.893, 0.5117, 0.4371], ["Be", 0.6656, 0.2025, 0.8246], ["O", 0.8624, 0.9861, 0.3067], ["O", 0.8595, 0.8188, 0.9495], ["O", 0.7142, 0.8743, 0.5279], ["O", 0.2163, 0.8909, 0.1076], ["O", 0.663, 0.7054, 0.9032], ["Be", 0.7039, 0.4782, 0.5926], ["Be", 0.0878, 0.8594, 0.8022], ["Be", 0.2117, 0.7548, 0.1485], ["Be", 0.4985, 0.5886, 0.5083]]}, "structure_after_r2scan": {"lattice_angstrom": [[11.111, 0.121, -0.105], [0.121, 11.244, 0.153], [-0.105, 0.153, 11.283]], "sites_fractional": [["O", 0.9602, 0.1516, 0.4151], ["O", 0.8036, 0.1854, 0.7818], ["Be", 0.3752, 0.7515, 0.0086], ["O", 0.151, 0.1873, 0.5925], ["O", 0.9038, 0.3916, 0.3792], ["O", 0.5528, 0.115, 0.0755], ["Be", 0.6766, 0.2261, 0.5477], ["Be", 0.8943, 0.1232, 0.5505], ["Be", 0.4328, 0.7836, 0.7732], ["Be", 0.6013, 0.6734, 0.0253], ["Be", 0.921, 0.5028, 0.6651], ["O", 0.1315, 0.962, 0.3025], ["O", 0.1029, 0.432, 0.8694], ["O", 0.3932, 0.4765, 0.2279], ["Be", 0.3195, 0.4092, 0.3283], ["Be", 0.2841, 0.9741, 0.1933], ["O", 0.2523, 0.5909, 0.7937], ["O", 0.3677, 0.0734, 0.4711], ["Be", 0.9714, 0.6835, 0.7498], ["Be", 0.9881, 0.641, 0.2421], ["O", 0.3207, 0.6726, 0.1113], ["O", 0.8677, 0.6204, 0.8238], ["O", 0.4735, 0.65, 0.7941], ["Be", 0.9177, 0.1737, 0.8869], ["Be", 0.9897, 0.9613, 0.9734], ["Ca", 0.831, 0.8074, 0.3962], ["Ca", 0.2021, 0.1921, 0.4066], ["O", 0.2206, 0.2563, 0.9884], ["O", 0.9145, 0.7965, 0.6702], ["Be", 0.6137, 0.6426, 0.7702], ["Be", 0.9013, 0.4179, 0.2438], ["O", 0.6642, 0.7335, 0.6761], ["Be", 0.3859, 0.337, 0.765], ["O", 0.5237, 0.0747, 0.2997], ["O", 0.0745, 0.7237, 0.8469], ["O", 0.3609, 0.3789, 0.4571], ["Be", 0.2366, 0.8885, 0.3713], ["Ca", 0.0031, 0.5727, 0.9841], ["O", 0.6701, 0.9393, 0.9866], ["Be", 0.7717, 0.8269, 0.6683], ["O", 0.506, 0.7746, 0.039], ["Be", 0.9946, 0.9082, 0.6142], ["Ca", 0.6965, 0.9945, 0.1885], ["O", 0.8904, 0.4042, 0.763], ["Be", 0.5872, 0.1973, 0.3386], ["Be", 0.3098, 0.4641, 0.5559], ["O", 0.7346, 0.1779, 0.2957], ["O", 0.9276, 0.2829, 0.9688], ["Ca", 0.3747, 0.0366, 0.7544], ["O", 0.5096, 0.7289, 0.4798], ["O", 0.6157, 0.3207, 0.8565], ["Be", 0.8484, 0.0481, 0.7585], ["Be", 0.3712, 0.7365, 0.5395], ["Be", 0.9997, 0.3403, 0.8505], ["O", 0.3263, 0.1012, 0.1615], ["Be", 0.5042, 0.408, 0.1791], ["O", 0.704, 0.3291, 0.629], ["O", 0.1918, 0.369, 0.2953], ["Be", 0.8461, 0.1097, 0.3436], ["Be", 0.4942, 0.3664, 0.5206], ["O", 0.5685, 0.3107, 0.252], ["O", 0.3543, 0.5935, 0.5398], ["O", 0.7856, 0.4755, 0.9697], ["O", 0.0978, 0.9415, 0.9001], ["O", 0.4036, 0.4244, 0.8704], ["Be", 0.6022, 0.3832, 0.7285], ["O", 0.5555, 0.2295, 0.4771], ["Be", 0.216, 0.28, 0.6611], ["Be", 0.7031, 0.2921, 0.227], ["O", 0.2818, 0.0558, 0.9303], ["Be", 0.311, 0.536, 0.1305], ["Be", 0.7864, 0.9335, 0.9078], ["Be", 0.0891, 0.884, 0.1866], ["Be", 0.2256, 0.9278, 0.9577], ["Ca", 0.0774, 0.6975, 0.5155], ["O", 0.1295, 0.8785, 0.6745], ["O", 0.6688, 0.5114, 0.7397], ["Be", 0.5849, 0.8384, 0.9329], ["O", 0.8308, 0.5214, 0.559], ["O", 0.5152, 0.8873, 0.8185], ["Ca", 0.4976, 0.7337, 0.2596], ["Be", 0.2119, 0.7036, 0.8464], ["Be", 0.797, 0.713, 0.8898], ["O", 0.0523, 0.2047, 0.8091], ["Be", 0.5256, 0.3867, 0.9335], ["Be", 0.8317, 0.2974, 0.6918], ["Be", 0.2412, 0.8555, 0.607], ["O", 0.5548, 0.0362, 0.6211], ["Be", 0.2843, 0.1431, 0.0344], ["O", 0.9267, 0.2571, 0.5947], ["Be", 0.5885, 0.0546, 0.9666], ["O", 0.559, 0.4336, 0.0555], ["Be", 0.0011, 0.9764, 0.3699], ["Be", 0.0384, 0.1688, 0.6707], ["Be", 0.612, 0.7805, 0.5591], ["Be", 0.6046, 0.9843, 0.7576], ["Be", 0.129, 0.4356, 0.1932], ["O", 0.9449, 0.6275, 0.3777], ["O", 0.1993, 0.4772, 0.0781], ["O", 0.2973, 0.8, 0.9021], ["Be", 0.4837, 0.1178, 0.5283], ["O", 0.2475, 0.8051, 0.4784], ["Be", 0.4198, 0.0135, 0.3638], ["O", 0.219, 0.4172, 0.6473], ["O", 0.1032, 0.7321, 0.2157], ["O", 0.2968, 0.2304, 0.7672], ["O", 0.8875, 0.0369, 0.9105], ["O", 0.3568, 0.9078, 0.2997], ["O", 0.9508, 0.0431, 0.6574], ["Be", 0.7912, 0.4968, 0.8278], ["Be", 0.467, 0.111, 0.1736], ["Be", 0.9379, 0.2834, 0.459], ["O", 0.792, 0.3747, 0.1622], ["Be", 0.9061, 0.8108, 0.0774], ["Be", 0.1984, 0.1903, 0.8668], ["Be", 0.6914, 0.484, 0.0736], ["O", 0.0372, 0.575, 0.6734], ["Be", 0.677, 0.0059, 0.5598], ["Be", 0.1949, 0.3888, 0.9711], ["O", 0.7553, 0.1127, 0.5296], ["O", 0.8814, 0.7023, 0.1572], ["O", 0.3646, 0.8219, 0.6565], ["Be", 0.8382, 0.3614, 0.0266], ["O", 0.7479, 0.9448, 0.7575], ["Be", 0.7454, 0.7021, 0.1843], ["O", 0.4744, 0.3581, 0.6634], ["O", 0.5799, 0.4875, 0.505], ["O", 0.6835, 0.7992, 0.2534], ["O", 0.9998, 0.4954, 0.1876], ["O", 0.6619, 0.6086, 0.1328], ["O", 0.9988, 0.8899, 0.4771], ["Be", 0.1531, 0.5035, 0.744], ["O", 0.9818, 0.9175, 0.1038], ["Be", 0.383, 0.5524, 0.8133], ["O", 0.583, 0.0981, 0.8367], ["Be", 0.8907, 0.5166, 0.4385], ["Be", 0.6687, 0.2024, 0.8256], ["O", 0.8716, 0.9839, 0.3052], ["O", 0.8607, 0.815, 0.9484], ["O", 0.7066, 0.8786, 0.5293], ["O", 0.222, 0.8878, 0.1055], ["O", 0.6621, 0.7045, 0.9076], ["Be", 0.6984, 0.4791, 0.5914], ["Be", 0.0855, 0.8554, 0.8027], ["Be", 0.2145, 0.7507, 0.1447], ["Be", 0.4913, 0.5905, 0.5094]]}, "run_times": ["r²SCAN and HSE06 on the channel's crystal in our DFT code (8 atoms): 8 s on 16 vCPUs (Intel Xeon).", "melt, quench and vibrations of the glass with PET-MAD, 6 runs (146 atoms): 3,150 to 4,422 s each on 4 vCPUs (AMD EPYC).", "r²SCAN relaxation of the glass in our DFT code, 6 runs (146 atoms): 110 to 325 s each on 16 vCPUs (Intel Xeon).", "levels of the glass in our DFT code, once with HSE06 and twice with dielectric-dependent PBE0, 6 runs (146 atoms): 280 to 797 s each on 16 vCPUs (Intel Xeon).", "melt and quench of the insulator on the channel with PET-MAD, 10 runs (318 atoms): 688 to 2,479 s each on 16 vCPUs (AMD EPYC, Intel Xeon).", "r²SCAN relaxation of the stack in our DFT code, 10 runs (414 atoms): 169 to 435 s each on 16 vCPUs (Intel Xeon)."]}